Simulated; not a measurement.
{"formula": "MgSnAsP", "space_group": "Cc", "property": "lattice thermal conductivity", "of": {"temperature_K": 600}, "method": {"name": "the phonons' Boltzmann equation with three-phonon, four-phonon and isotope scattering, and wave-like tunnelling between branches, on forces from r²SCAN+rVV10", "program": "The DFT code, phono3py 4.13 and FourPhonon 1.3, with our own scripts for the force constants", "known_error": "In our test of r²SCAN near 300 K on 44 crystals that are bonded in three dimensions, it lay typically 13% above single crystals' measured values and 50% above polycrystals', and one in ten was off by a factor of 2."}, "notes": ["As and P are ordered here on sites with like surroundings, over which a real sample may mix them at random. The conductivity is the ordered model's. Scattering by disorder is left out, so the disordered alloy's may be several times lower, above all where it mixes unlike masses.", "The conductivity is a mean over directions, for the perfect lattice as it is at 0 K, whether or not that survives to this temperature.", "The force constants were fitted to the forces in 178 randomly displaced supercells, with Born charges found by perturbation theory with r²SCAN.", "The strongest bonds set the cubic forces' share, which says little of a loosely held atom.", "The carriers' medians are weighted by the heat that each mode carries, and that of the free path needn't be the product of the other two. These medians follow whichever modes still carry the heat, so more scattering can raise them.", "Branches are counted from the lowest at each wavevector.", "The phonons' mesh has 1,458 wavevectors, and a listed mode's share of the heat is that of all its equivalent wavevectors together. The modes nearest Γ also stand for the longer waves that the mesh misses, so their shares, and those of the lowest frequencies, depend on the mesh. The four-phonon rates are sampled at random, so the lifetime and share of a mode that is scattered mostly that way can be far off.", "Tunnelling between branches is in the conductivity, and is left out of the shares of the heat and of the medians.", "The grains' walls are taken to scatter every phonon. The values by axis within one grain have the bulk crystal's tunnelling.", "Wavevectors q are in the reciprocal axes of the conventional cell.", "The values leave out spin–orbit coupling.", "The remaining notes are on the crystal's structure and ground state.", "The gap in r²SCAN+rVV10 is typically 20 to 30% too narrow, by our tests."], "values": {"conductivity_W_per_m_K": 5.9, "conductivity_by_axis_W_per_m_K": {"a": 5.7, "b": 5.1, "c": 6.4}, "principal_conductivities_W_per_m_K": [5.1, 5.7, 6.8], "isotopically_pure_conductivity_W_per_m_K": 5.9, "conductivity_in_100_nm_grains_W_per_m_K": 3.1, "conductivity_by_axis_within_one_100_nm_grain_W_per_m_K": {"a": 3.1, "b": 2.8, "c": 3.3}, "frequency_below_which_heat_is_carried_in_100_nm_grains_cm-1": {"50%": 51, "90%": 140}, "percent_of_heat_by_the_lowest_three_branches_in_100_nm_grains": 69, "lattice_thermal_diffusivity_mm2_per_s": 3.8, "isochoric_heat_capacity_MJ_per_m3_K": 1.55, "heat_carriers": {"median_free_path_nm": 89, "median_speed_km_per_s": 2.4, "median_lifetime_ps": 35, "percent_of_heat_capacity_that_carries_half_the_heat": 0.82}, "frequency_below_which_heat_is_carried_cm-1": {"50%": 39, "90%": 97}, "percent_of_heat_by_frequency_cm-1": {"0 to 20": 15, "20 to 40": 36, "40 to 60": 28, "60 to 80": 7, "80 to 100": 4, "100 to 120": 2, "120 to 140": 2, "140 to 160": 2, "over 160": 4}, "percent_of_heat_by_branch": {"1": 30, "2": 32, "3": 21, "4": 3, "5": 2, "6": 2, "7 to 24": 11}, "modes_that_carry_the_most_heat": [{"branch": 3, "at": "q = (0, 1/9, 0)", "equivalent_wavevectors": 2, "frequency_cm-1": 21, "speed_km_per_s": 4.8, "lifetime_ps": 110, "percent_of_heat": 1.9}, {"branch": 1, "at": "q = (1/9, 1/9, 0)", "equivalent_wavevectors": 4, "frequency_cm-1": 16, "speed_km_per_s": 2.9, "lifetime_ps": 140, "percent_of_heat": 1.8}, {"branch": 3, "at": "q = (1/9, 1/9, −1/9)", "equivalent_wavevectors": 4, "frequency_cm-1": 34, "speed_km_per_s": 4.7, "lifetime_ps": 53, "percent_of_heat": 1.8}, {"branch": 3, "at": "q = (1/9, 1/9, 0)", "equivalent_wavevectors": 4, "frequency_cm-1": 34, "speed_km_per_s": 4.6, "lifetime_ps": 55, "percent_of_heat": 1.7}, {"branch": 3, "at": "q = (1/9, 0, −1/9)", "equivalent_wavevectors": 2, "frequency_cm-1": 29, "speed_km_per_s": 5.2, "lifetime_ps": 63, "percent_of_heat": 1.6}, {"branch": 3, "at": "q = (0, 1/9, 1/9)", "equivalent_wavevectors": 4, "frequency_cm-1": 39, "speed_km_per_s": 4.8, "lifetime_ps": 41, "percent_of_heat": 1.4}, {"branch": 1, "at": "q = (1/9, 1/9, −1/9)", "equivalent_wavevectors": 4, "frequency_cm-1": 16, "speed_km_per_s": 2.9, "lifetime_ps": 110, "percent_of_heat": 1.4}, {"branch": 2, "at": "q = (1/9, 0, 0)", "equivalent_wavevectors": 2, "frequency_cm-1": 13, "speed_km_per_s": 2.5, "lifetime_ps": 240, "percent_of_heat": 1.4}], "heat_capacity_weighted_anharmonic_linewidth_percent_of_frequency": 2.2, "cubic_forces_at_classical_thermal_displacements_percent_of_harmonic": 25, "four_phonon_percent_of_heat_carrying_phonons_scattering": 16, "tunnelling_percent_of_conductivity": 2}, "structure": {"cell": {"a": 8.455, "b": 8.457, "c": 7.181, "beta": 125.78}, "sites": [["Mg", "4a", 0, 0.1332, 0], ["Sn", "4a", 0.0102, 0.3784, 0.5001], ["As", "4a", 0.131, 0.1234, 0.7495], ["P", "4a", 0.1301, 0.3782, 0.2507]], "relaxed_in": "r²SCAN+rVV10", "starting_structure": "a calculated one from the Open Quantum Materials Database"}, "ground_state": {"method": "r²SCAN+rVV10", "program": "dft", "energy_above_hull_meV_per_atom": 2, "magnetic_order": "none"}, "notes_on_the_results": {"notes": ["The direction of the lowest principal value lies along b.", "The conductivity would be 20% higher without four-phonon scattering, and unchanged in the relaxation-time approximation.", "Our own correction for the longest sound waves, which phono3py's mesh samples poorly, gives 12% of the conductivity.", "Tunnelling isn't calculated again for the mean values without four-phonon scattering, with one isotope of each element and in grains, but is held at 0.11 W/(m K).", "By the fitted force constants, the lowest optical mode at Γ is 74 cm⁻¹, moving the atoms mostly along b, with 45% of its kinetic energy on Sn, 36% on As and 12% on Mg; and the lowest mode of the waves that double the cell, at q = (1/2, 1/2, 1/2), is 50 cm⁻¹, with 56% of its kinetic energy on Sn and 36% on As.", "A separate calculation of its harmonic spectrum, by frozen waves, found no imaginary mode at its own wavevectors."]}, "run_times": {"this_property": ["Drawing of randomly displaced supercells: 1 s on 4 vCPUs (AMD EPYC).", "r²SCAN+rVV10 single point, 136 runs: from 8 s to 28 s (both of those: 40 atoms, 6 k-points) on 16 vCPUs (AMD EPYC), summing to 27 min.", "r²SCAN+rVV10 single point, 46 runs (24 atoms): from 13 s to 23 s (both of those: 12 k-points) on 4 vCPUs (AMD EPYC), summing to 14 min.", "r²SCAN DFPT permittivity and Born charges with their ground state (8 atoms, 120 k-points, 420-point k-mesh for the density and further k-points of its own for the field's response): 99 s on 16 vCPUs (AMD EPYC).", "phono3py and FourPhonon, phonon Boltzmann transport with three-phonon scattering and randomly sampled four-phonon processes, after a fit of force constants to given forces (8 atoms, 1,458 three-phonon q-points): 4.7 min on 16 vCPUs (Intel Xeon).", "Together these used 9.8 vCPU-hours."]}}